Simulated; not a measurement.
{"formula": "ErBO3", "space_group": "C2/c", "property": "infrared spectrum", "method": {"name": "r²SCAN, from the harmonic vibrations at Γ and the Born charges", "program": "our DFT code", "known_error": "In our tests of r²SCAN on 200 measured infrared and Raman lines of 41 crystals, half of the frequencies were within 1.6% and nine in ten within 7%, soft ones worst, but no intensity was compared with a measurement; none of those tests used our PAW files with 4f in the core."}, "notes": ["By symmetry, the optical modes are 20Ag + 22Bg, seen in Raman spectra alone; and 22Au + 23Bu, seen in infrared spectra alone.", "Only a few kinds of bond are examined in naming a mode's motion, so it may also stretch others.", "The lines are at their harmonic, transverse frequencies. Stability away from Γ wasn't calculated. Intensities are areas, averaged over directions and for a mole of the formula as it's written. A relative one has the largest as 100, and is null where symmetry forbids the line. Brackets give the direction of the field that is absorbed. Only the main shares of the kinetic energy are given.", "The remaining notes are on the crystal's structure and ground state.", "Er is calculated as trivalent, with its 4f electrons held in the core, so their moment and levels are left out. Its PAW file is pslibrary's, regenerated with an added f projector that was set by agreement with VASP.", "The gap in r²SCAN is usually too narrow, but the 4f levels that are left out, above all Pr's and Tb's, can really lie inside a wide gap, and make the real one narrower still."], "values": {"infrared_active_lines": 45, "strongest_line_cm-1": 1019, "its_intensity_km_per_mol": 1209, "total_intensity_km_per_mol": 4482, "highest_polar_longitudinal_frequency_cm-1": 1212, "lines": [{"frequency_cm-1": 84, "symmetry": "Bu (⊥ b)", "relative_intensity": 0, "raman_active": false, "kinetic_energy": "Er 97%"}, {"frequency_cm-1": 89, "symmetry": "Au (∥ b)", "relative_intensity": 0, "raman_active": false, "kinetic_energy": "Er 98%"}, {"frequency_cm-1": 110, "symmetry": "Au (∥ b)", "relative_intensity": 0, "raman_active": false, "kinetic_energy": "Er 91%"}, {"frequency_cm-1": 114, "symmetry": "Bg", "relative_intensity": null, "raman_active": true, "kinetic_energy": "Er 92%"}, {"frequency_cm-1": 125, "symmetry": "Bu (⊥ b)", "relative_intensity": 0, "raman_active": false, "kinetic_energy": "Er 96%"}, {"frequency_cm-1": 130, "symmetry": "Au (∥ b)", "relative_intensity": 2, "raman_active": false, "kinetic_energy": "Er 90%"}, {"frequency_cm-1": 131, "symmetry": "Ag", "relative_intensity": null, "raman_active": true, "kinetic_energy": "Er 97%"}, {"frequency_cm-1": 134, "symmetry": "Bu (⊥ b)", "relative_intensity": 0, "raman_active": false, "kinetic_energy": "Er 93%"}, {"frequency_cm-1": 135, "symmetry": "Bg", "relative_intensity": null, "raman_active": true, "kinetic_energy": "Er 96%"}, {"frequency_cm-1": 138, "symmetry": "Ag", "relative_intensity": null, "raman_active": true, "kinetic_energy": "Er 97%"}, {"frequency_cm-1": 149, "symmetry": "Bu (⊥ b)", "relative_intensity": 2, "raman_active": false, "kinetic_energy": "Er 92%"}, {"frequency_cm-1": 150, "symmetry": "Au (∥ b)", "relative_intensity": 0, "raman_active": false, "kinetic_energy": "Er 96%"}, {"frequency_cm-1": 154, "symmetry": "Ag", "relative_intensity": null, "raman_active": true, "kinetic_energy": "Er 97%"}, {"frequency_cm-1": 160, "symmetry": "Bg", "relative_intensity": null, "raman_active": true, "kinetic_energy": "Er 96%"}, {"frequency_cm-1": 197, "symmetry": "Au (∥ b)", "relative_intensity": 0, "raman_active": false, "kinetic_energy": "Er 96%"}, {"frequency_cm-1": 200, "symmetry": "Bu (⊥ b)", "relative_intensity": 0, "raman_active": false, "kinetic_energy": "O 87%", "motion": "turns B₃O₉ groups"}, {"frequency_cm-1": 200, "symmetry": "Bg", "relative_intensity": null, "raman_active": true, "kinetic_energy": "O 88%", "motion": "turns B₃O₉ groups"}, {"frequency_cm-1": 212, "symmetry": "Bu (⊥ b)", "relative_intensity": 25, "raman_active": false, "kinetic_energy": "O 56%, Er 35%", "motion": "shifts B₃O₉ groups"}, {"frequency_cm-1": 214, "symmetry": "Au (∥ b)", "relative_intensity": 24, "raman_active": false, "kinetic_energy": "O 55%, Er 36%", "motion": "shifts B₃O₉ groups"}, {"frequency_cm-1": 239, "symmetry": "Au (∥ b)", "relative_intensity": 0, "raman_active": false, "kinetic_energy": "O 90%", "motion": "bends B₃O₉ groups"}, {"frequency_cm-1": 246, "symmetry": "Au (∥ b)", "relative_intensity": 0, "raman_active": false, "kinetic_energy": "O 92%", "motion": "turns B₃O₉ groups"}, {"frequency_cm-1": 247, "symmetry": "Bu (⊥ b)", "relative_intensity": 10, "raman_active": false, "kinetic_energy": "O 86%", "motion": "stretches Er–O"}, {"frequency_cm-1": 263, "symmetry": "Bg", "relative_intensity": null, "raman_active": true, "kinetic_energy": "O 88%", "motion": "stretches Er–O"}, {"frequency_cm-1": 264, "symmetry": "Ag", "relative_intensity": null, "raman_active": true, "kinetic_energy": "O 79%, B 18%", "motion": "shifts B₃O₉ groups"}, {"frequency_cm-1": 266, "symmetry": "Bu (⊥ b)", "relative_intensity": 2, "raman_active": false, "kinetic_energy": "O 94%", "motion": "stretches Er–O"}, {"frequency_cm-1": 268, "symmetry": "Bg", "relative_intensity": null, "raman_active": true, "kinetic_energy": "O 83%", "motion": "stretches Er–O"}, {"frequency_cm-1": 274, "symmetry": "Ag", "relative_intensity": null, "raman_active": true, "kinetic_energy": "O 95%", "motion": "stretches Er–O"}, {"frequency_cm-1": 292, "symmetry": "Bu (⊥ b)", "relative_intensity": 3, "raman_active": false, "kinetic_energy": "O 91%", "motion": "bends B₃O₉ groups"}, {"frequency_cm-1": 301, "symmetry": "Ag", "relative_intensity": null, "raman_active": true, "kinetic_energy": "O 95%", "motion": "stretches Er–O"}, {"frequency_cm-1": 303, "symmetry": "Bg", "relative_intensity": null, "raman_active": true, "kinetic_energy": "O 92%", "motion": "turns B₃O₉ groups"}, {"frequency_cm-1": 313, "symmetry": "Bg", "relative_intensity": null, "raman_active": true, "kinetic_energy": "O 93%", "motion": "stretches Er–O"}, {"frequency_cm-1": 331, "symmetry": "Bu (⊥ b)", "relative_intensity": 21, "raman_active": false, "kinetic_energy": "O 81%", "motion": "stretches Er–O"}, {"frequency_cm-1": 386, "symmetry": "Bu (⊥ b)", "relative_intensity": 0, "raman_active": false, "kinetic_energy": "O 90%", "motion": "bends B₃O₉ groups"}, {"frequency_cm-1": 386, "symmetry": "Bg", "relative_intensity": null, "raman_active": true, "kinetic_energy": "O 81%, B 19%", "motion": "shifts B₃O₉ groups"}, {"frequency_cm-1": 389, "symmetry": "Ag", "relative_intensity": null, "raman_active": true, "kinetic_energy": "O 93%", "motion": "bends B₃O₉ groups"}, {"frequency_cm-1": 392, "symmetry": "Au (∥ b)", "relative_intensity": 0, "raman_active": false, "kinetic_energy": "O 99%", "motion": "bends B₃O₉ groups"}, {"frequency_cm-1": 397, "symmetry": "Bu (⊥ b)", "relative_intensity": 3, "raman_active": false, "kinetic_energy": "O 96%", "motion": "bends B₃O₉ groups"}, {"frequency_cm-1": 399, "symmetry": "Ag", "relative_intensity": null, "raman_active": true, "kinetic_energy": "O 99%", "motion": "bends B₃O₉ groups"}, {"frequency_cm-1": 402, "symmetry": "Au (∥ b)", "relative_intensity": 2, "raman_active": false, "kinetic_energy": "O 96%", "motion": "bends B₃O₉ groups"}, {"frequency_cm-1": 418, "symmetry": "Bg", "relative_intensity": null, "raman_active": true, "kinetic_energy": "O 99%", "motion": "bends B₃O₉ groups"}, {"frequency_cm-1": 419, "symmetry": "Ag", "relative_intensity": null, "raman_active": true, "kinetic_energy": "O 94%", "motion": "bends B₃O₉ groups"}, {"frequency_cm-1": 425, "symmetry": "Au (∥ b)", "relative_intensity": 0, "raman_active": false, "kinetic_energy": "O 94%", "motion": "bends B₃O₉ groups"}, {"frequency_cm-1": 433, "symmetry": "Bg", "relative_intensity": null, "raman_active": true, "kinetic_energy": "O 87%", "motion": "bends B₃O₉ groups"}, {"frequency_cm-1": 436, "symmetry": "Au (∥ b)", "relative_intensity": 0, "raman_active": false, "kinetic_energy": "O 89%", "motion": "bends B₃O₉ groups"}, {"frequency_cm-1": 440, "symmetry": "Ag", "relative_intensity": null, "raman_active": true, "kinetic_energy": "O 95%", "motion": "bends B₃O₉ groups"}, {"frequency_cm-1": 483, "symmetry": "Au (∥ b)", "relative_intensity": 0, "raman_active": false, "kinetic_energy": "O 92%", "motion": "bends B₃O₉ groups"}, {"frequency_cm-1": 494, "symmetry": "Bu (⊥ b)", "relative_intensity": 0, "raman_active": false, "kinetic_energy": "O 91%", "motion": "bends B₃O₉ groups"}, {"frequency_cm-1": 514, "symmetry": "Bg", "relative_intensity": null, "raman_active": true, "kinetic_energy": "O 95%", "motion": "bends B₃O₉ groups"}, {"frequency_cm-1": 524, "symmetry": "Ag", "relative_intensity": null, "raman_active": true, "kinetic_energy": "O 94%", "motion": "bends B₃O₉ groups"}, {"frequency_cm-1": 565, "symmetry": "Bu (⊥ b)", "relative_intensity": 0, "raman_active": false, "kinetic_energy": "O 87%", "motion": "bends B₃O₉ groups"}, {"frequency_cm-1": 567, "symmetry": "Bg", "relative_intensity": null, "raman_active": true, "kinetic_energy": "O 86%", "motion": "bends B₃O₉ groups"}, {"frequency_cm-1": 573, "symmetry": "Ag", "relative_intensity": null, "raman_active": true, "kinetic_energy": "O 87%", "motion": "bends B₃O₉ groups"}, {"frequency_cm-1": 574, "symmetry": "Au (∥ b)", "relative_intensity": 0, "raman_active": false, "kinetic_energy": "O 86%", "motion": "bends B₃O₉ groups"}, {"frequency_cm-1": 615, "symmetry": "Au (∥ b)", "relative_intensity": 0, "raman_active": false, "kinetic_energy": "O 88%", "motion": "stretches B–O symmetrically"}, {"frequency_cm-1": 624, "symmetry": "Ag", "relative_intensity": null, "raman_active": true, "kinetic_energy": "O 88%", "motion": "stretches B–O symmetrically"}, {"frequency_cm-1": 660, "symmetry": "Au (∥ b)", "relative_intensity": 0, "raman_active": false, "kinetic_energy": "O 89%", "motion": "bends B₃O₉ groups"}, {"frequency_cm-1": 673, "symmetry": "Bg", "relative_intensity": null, "raman_active": true, "kinetic_energy": "O 86%", "motion": "bends B₃O₉ groups"}, {"frequency_cm-1": 685, "symmetry": "Bu (⊥ b)", "relative_intensity": 0, "raman_active": false, "kinetic_energy": "B 56%, O 44%", "motion": "bends B₃O₉ groups"}, {"frequency_cm-1": 687, "symmetry": "Bg", "relative_intensity": null, "raman_active": true, "kinetic_energy": "B 69%, O 31%", "motion": "bends B₃O₉ groups"}, {"frequency_cm-1": 691, "symmetry": "Bu (⊥ b)", "relative_intensity": 0, "raman_active": false, "kinetic_energy": "O 74%, B 26%", "motion": "bends B₃O₉ groups"}, {"frequency_cm-1": 697, "symmetry": "Ag", "relative_intensity": null, "raman_active": true, "kinetic_energy": "O 88%", "motion": "bends B₃O₉ groups"}, {"frequency_cm-1": 717, "symmetry": "Bu (⊥ b)", "relative_intensity": 2, "raman_active": false, "kinetic_energy": "O 93%", "motion": "bends B₃O₉ groups"}, {"frequency_cm-1": 724, "symmetry": "Au (∥ b)", "relative_intensity": 0, "raman_active": false, "kinetic_energy": "O 76%, B 23%", "motion": "bends B₃O₉ groups"}, {"frequency_cm-1": 726, "symmetry": "Bg", "relative_intensity": null, "raman_active": true, "kinetic_energy": "O 95%", "motion": "bends B₃O₉ groups"}, {"frequency_cm-1": 731, "symmetry": "Ag", "relative_intensity": null, "raman_active": true, "kinetic_energy": "O 77%, B 23%", "motion": "bends B₃O₉ groups"}, {"frequency_cm-1": 793, "symmetry": "Bg", "relative_intensity": null, "raman_active": true, "kinetic_energy": "O 83%, B 17%", "motion": "stretches B–O antisymmetrically"}, {"frequency_cm-1": 793, "symmetry": "Bu (⊥ b)", "relative_intensity": 0, "raman_active": false, "kinetic_energy": "O 83%, B 17%", "motion": "stretches B–O antisymmetrically"}, {"frequency_cm-1": 842, "symmetry": "Bu (⊥ b)", "relative_intensity": 70, "raman_active": false, "kinetic_energy": "B 63%, O 37%", "motion": "stretches B–O"}, {"frequency_cm-1": 849, "symmetry": "Bg", "relative_intensity": null, "raman_active": true, "kinetic_energy": "B 64%, O 36%", "motion": "stretches B–O"}, {"frequency_cm-1": 856, "symmetry": "Au (∥ b)", "relative_intensity": 69, "raman_active": false, "kinetic_energy": "B 63%, O 37%", "motion": "stretches B–O"}, {"frequency_cm-1": 856, "symmetry": "Ag", "relative_intensity": null, "raman_active": true, "kinetic_energy": "B 63%, O 36%", "motion": "stretches B–O"}, {"frequency_cm-1": 915, "symmetry": "Bu (⊥ b)", "relative_intensity": 7, "raman_active": false, "kinetic_energy": "O 68%, B 32%", "motion": "stretches B–O"}, {"frequency_cm-1": 917, "symmetry": "Ag", "relative_intensity": null, "raman_active": true, "kinetic_energy": "O 64%, B 36%", "motion": "stretches B–O"}, {"frequency_cm-1": 917, "symmetry": "Au (∥ b)", "relative_intensity": 9, "raman_active": false, "kinetic_energy": "O 67%, B 32%", "motion": "stretches B–O"}, {"frequency_cm-1": 918, "symmetry": "Bg", "relative_intensity": null, "raman_active": true, "kinetic_energy": "O 71%, B 29%", "motion": "stretches B–O"}, {"frequency_cm-1": 992, "symmetry": "Bu (⊥ b)", "relative_intensity": 7, "raman_active": false, "kinetic_energy": "B 62%, O 38%", "motion": "stretches B–O"}, {"frequency_cm-1": 999, "symmetry": "Ag", "relative_intensity": null, "raman_active": true, "kinetic_energy": "B 56%, O 44%", "motion": "stretches B–O"}, {"frequency_cm-1": 1010, "symmetry": "Au (∥ b)", "relative_intensity": 1, "raman_active": false, "kinetic_energy": "B 59%, O 41%", "motion": "stretches B–O"}, {"frequency_cm-1": 1010, "symmetry": "Bg", "relative_intensity": null, "raman_active": true, "kinetic_energy": "B 59%, O 41%", "motion": "stretches B–O"}, {"frequency_cm-1": 1019, "symmetry": "Bu (⊥ b)", "relative_intensity": 100, "raman_active": false, "kinetic_energy": "B 78%, O 22%", "motion": "stretches B–O antisymmetrically"}, {"frequency_cm-1": 1023, "symmetry": "Ag", "relative_intensity": null, "raman_active": true, "kinetic_energy": "B 66%, O 34%", "motion": "stretches B–O"}, {"frequency_cm-1": 1029, "symmetry": "Au (∥ b)", "relative_intensity": 0, "raman_active": false, "kinetic_energy": "B 62%, O 37%", "motion": "stretches B–O symmetrically"}, {"frequency_cm-1": 1047, "symmetry": "Au (∥ b)", "relative_intensity": 0, "raman_active": false, "kinetic_energy": "B 74%, O 25%", "motion": "stretches B–O antisymmetrically"}, {"frequency_cm-1": 1059, "symmetry": "Ag", "relative_intensity": null, "raman_active": true, "kinetic_energy": "B 70%, O 30%", "motion": "stretches B–O"}, {"frequency_cm-1": 1061, "symmetry": "Bg", "relative_intensity": null, "raman_active": true, "kinetic_energy": "B 77%, O 23%", "motion": "stretches B–O antisymmetrically"}, {"frequency_cm-1": 1068, "symmetry": "Bu (⊥ b)", "relative_intensity": 7, "raman_active": false, "kinetic_energy": "B 77%, O 23%", "motion": "stretches B–O antisymmetrically"}, {"frequency_cm-1": 1220, "symmetry": "Bg", "relative_intensity": null, "raman_active": true, "kinetic_energy": "B 71%, O 29%", "motion": "stretches B–O antisymmetrically"}]}, "structure": {"cell": {"a": 11.207, "b": 6.481, "c": 9.479, "beta": 112.79}, "sites": [["Er", "4c", 0.25, 0.25, 0], ["Er", "8f", 0.0855, 0.2442, 0.4994], ["B", "4e", 0, 0.8254, 0.25], ["B", "8f", 0.1205, 0.4617, 0.2467], ["O", "4e", 0, 0.3638, 0.25], ["O", "8f", 0.0487, 0.0651, 0.8929], ["O", "8f", 0.1091, 0.3078, 0.7481], ["O", "8f", 0.1256, 0.4078, 0.1011], ["O", "8f", 0.2235, 0.4066, 0.3892]], "relaxed_in": "r²SCAN", "starting_structure": "a measured one from the Crystallography Open Database"}, "ground_state": {"method": "r²SCAN", "program": "our DFT code", "energy_above_hull_meV_per_atom": 0, "magnetic_order_without_4f_moments": "none"}, "notes_on_the_results": {"notes": ["The Born charges, as means over directions and each element's atoms, are 3.79 for Er, 2.47 for B and −2.09 for O. A line's dipole needn't follow from the mean Born charges, since their principal values run from −2.89 to −1.32 for O."]}, "run_times": {"this_property": ["Our DFT code, r²SCAN DFPT Γ-point phonons, permittivity and Born charges with their ground state (30 atoms, 30 k-points): 9.9 min on 16 vCPUs (AMD EPYC)."]}}